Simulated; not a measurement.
{"material": "amorphous Zr₀.₆Ta₀.₄O₂.₂ on 4H-SiC", "family": "amorphous insulators on GaN and silicon carbide", "design": {"channel": "4H-SiC", "host": "Zr", "guest": "Ta", "share": 0.4, "nitrogen": 0}, "what": "one cell of amorphous Zr₀.₆Ta₀.₄O₂.₂", "formula": "Ta12Zr18O66", "method": "Quenched from the melt with the learned potential PET-MAD, which also gave the vibrations, and relaxed with its cell in r²SCAN (our DFT code). The gap with vibrations is from one snapshot, so its difference from the gap at rest is noisy. A gap is at Γ. It passes over one filled level for every 20 anions, and up to as many empty ones that are spread over fewer than ten atoms. The optical permittivity is from r²SCAN in VASP.", "check_against_measurements": {"summary": "Barriers for holes were compared with 18 photoemission values from three groups, mostly of simple oxides on GaN. A change of insulator within one group's values was 0.63 eV off, against 1.03 eV for predicting no change, but among the metal oxides alone it was hardly better than predicting no change. Barriers for electrons failed the same check (1.6 eV off, no better than no change), and oxynitrides, the interface's own dipole and the other properties are unchecked.", "properties": {"barrier for holes": {"bar": "missed, with an error in a change of 0.63 eV, where 0.5 was allowed and predicting no change gives 1.03", "least_change_taken_as_resolved": "0.65 eV"}}, "failed": {"barrier for electrons": "an error in a change of 1.63 eV, against a bar of 0.50 and 1.60 for predicting no change"}}, "known_limit": "Against 12 measured cases on GaN and SiC, ten of this method's conduction edges were within about 0.8 eV, as often high as low. MgO's was about 3 eV too low, and that of an oxide of Al and Ti 1.5 eV too high. So a change in the barrier for electrons between insulators was no better than predicting none.", "caveats": ["By our own rule, a cell is partly crystallised if its cations' strongest Bragg peak is over half a perfect crystal's. Glassy ones have 0.15 to 0.4 of it, and some lie between.", "The hybrid's gaps of these glasses can miss those of real films by about 2 eV either way. Silica's is 9.9 eV against a measured 8.9 (Afanas'ev and Stesmans, 2000), and MgO's barriers on GaN are 2.3 eV for holes and 0.1 for electrons, against a measured 1.2 and 2.8 (Supardan and colleagues, 2019)."], "quench_ps": 13.8, "partly_crystallised": false, "density_g_cm3": 6.1, "optical_permittivity_zz": 4.316, "gap_ev": {"r2scan": 4.024, "hse06": 5.127, "dielectric_dependent_pbe0": 5.725, "dielectric_dependent_pbe0_with_vibrations": 5.543}, "cations": {"Ta": {"anions_around": 5.917, "median_bond_angstrom": 1.98}, "Zr": {"anions_around": 6.333, "median_bond_angstrom": 2.121}}, "largest_force_left_ev_angstrom": 0.039, "structure_from_learned_potential": {"lattice_angstrom": [[10.959, 0.0, 0.0], [0.0, 10.959, 0.0], [0.0, 0.0, 10.959]], "sites_fractional": [["Ta", 0.2293, 0.6852, 0.2493], ["O", 0.1163, 0.4864, 0.2921], ["Ta", 0.7399, 0.5538, 0.6065], ["O", 0.9049, 0.6402, 0.2542], ["O", 0.9025, 0.7186, 0.9024], ["O", 0.9864, 0.1831, 0.1997], ["Ta", 0.4369, 0.0799, 0.6112], ["Ta", 0.2759, 0.6977, 0.7198], ["Zr", 0.2235, 0.9098, 0.9647], ["Zr", 0.3396, 0.4252, 0.6368], ["Zr", 0.6574, 0.9658, 0.3867], ["Zr", 0.4362, 0.9043, 0.2179], ["Zr", 0.9644, 0.6743, 0.0707], ["O", 0.0557, 0.0378, 0.531], ["O", 0.1025, 0.6478, 0.733], ["O", 0.5207, 0.4118, 0.6075], ["O", 0.8184, 0.6692, 0.714], ["O", 0.4627, 0.3062, 0.3768], ["Ta", 0.114, 0.4784, 0.8332], ["O", 0.594, 0.5983, 0.2332], ["O", 0.1969, 0.2828, 0.1936], ["O", 0.6603, 0.7947, 0.9215], ["O", 0.3932, 0.9445, 0.0438], ["O", 0.6174, 0.6644, 0.5778], ["O", 0.1169, 0.7094, 0.3841], ["O", 0.5068, 0.2602, 0.8498], ["Zr", 0.5183, 0.643, 0.4242], ["O", 0.7547, 0.3684, 0.5908], ["O", 0.2876, 0.0513, 0.5141], ["Zr", 0.1661, 0.2107, 0.5693], ["O", 0.9596, 0.1533, 0.9738], ["O", 0.9941, 0.7995, 0.5665], ["O", 0.2416, 0.8247, 0.6114], ["O", 0.6361, 0.0664, 0.9697], ["O", 0.5501, 0.9787, 0.5291], ["Zr", 0.1377, 0.1868, 0.0476], ["O", 0.1244, 0.0023, 0.1024], ["O", 0.5189, 0.812, 0.3755], ["O", 0.033, 0.1685, 0.6986], ["O", 0.5824, 0.1943, 0.6094], ["Zr", 0.46, 0.1046, 0.9343], ["O", 0.8752, 0.9292, 0.7281], ["O", 0.1358, 0.755, 0.1191], ["O", 0.6762, 0.327, 0.167], ["Ta", 0.9686, 0.7791, 0.7493], ["O", 0.5455, 0.5706, 0.9757], ["O", 0.0635, 0.2591, 0.4266], ["Ta", 0.0144, 0.3466, 0.2882], ["O", 0.4419, 0.1842, 0.101], ["O", 0.8702, 0.5977, 0.4974], ["Zr", 0.72, 0.6308, 0.8959], ["O", 0.4333, 0.015, 0.7637], ["O", 0.1133, 0.323, 0.9196], ["O", 0.8914, 0.8575, 0.091], ["O", 0.6204, 0.8805, 0.1873], ["O", 0.6685, 0.2035, 0.3668], ["O", 0.2875, 0.5257, 0.7983], ["Zr", 0.6544, 0.3039, 0.764], ["O", 0.2513, 0.0927, 0.9296], ["O", 0.3446, 0.2307, 0.6464], ["O", 0.5096, 0.0628, 0.2898], ["O", 0.0769, 0.5636, 0.9771], ["Zr", 0.9647, 0.9911, 0.195], ["O", 0.0854, 0.8684, 0.8418], ["Zr", 0.7126, 0.9185, 0.042], ["Zr", 0.8203, 0.23, 0.0851], ["O", 0.0028, 0.8997, 0.3419], ["O", 0.3938, 0.7292, 0.1572], ["Ta", 0.9003, 0.0585, 0.6211], ["O", 0.8014, 0.0399, 0.4874], ["O", 0.355, 0.5871, 0.3543], ["Ta", 0.536, 0.2375, 0.2326], ["O", 0.2745, 0.8579, 0.312], ["Ta", 0.6206, 0.3203, 0.4856], ["Ta", 0.9255, 0.7346, 0.409], ["O", 0.8068, 0.1759, 0.7162], ["O", 0.2645, 0.3784, 0.4766], ["Zr", 0.2947, 0.4074, 0.295], ["O", 0.7889, 0.0619, 0.1691], ["O", 0.7778, 0.8164, 0.3932], ["O", 0.9089, 0.3878, 0.1335], ["O", 0.4512, 0.4004, 0.1776], ["O", 0.3195, 0.7809, 0.8595], ["O", 0.2813, 0.5427, 0.1427], ["Zr", 0.7685, 0.4973, 0.2326], ["O", 0.1592, 0.3697, 0.6846], ["O", 0.792, 0.5821, 0.0587], ["O", 0.9504, 0.4446, 0.786], ["Zr", 0.9413, 0.2654, 0.8249], ["Zr", 0.1607, 0.8967, 0.4674], ["Ta", 0.4646, 0.5685, 0.1202], ["O", 0.6807, 0.4928, 0.7715], ["O", 0.653, 0.4894, 0.4187], ["O", 0.7732, 0.2967, 0.914], ["O", 0.8675, 0.3996, 0.3549], ["O", 0.3748, 0.617, 0.5999]]}, "structure_after_r2scan": {"lattice_angstrom": [[11.032, -0.097, 0.167], [-0.097, 10.896, 0.022], [0.167, 0.022, 11.03]], "sites_fractional": [["Ta", 0.2245, 0.6722, 0.2554], ["O", 0.1223, 0.4948, 0.2918], ["Ta", 0.7489, 0.5588, 0.6154], ["O", 0.9024, 0.6412, 0.2569], ["O", 0.902, 0.7225, 0.9073], ["O", 0.9882, 0.1864, 0.2013], ["Ta", 0.4309, 0.0921, 0.615], ["Ta", 0.2688, 0.7067, 0.7197], ["Zr", 0.2283, 0.9115, 0.9695], ["Zr", 0.3244, 0.433, 0.6271], ["Zr", 0.6529, 0.9593, 0.3882], ["Zr", 0.4376, 0.8931, 0.2205], ["Zr", 0.9634, 0.6782, 0.0746], ["O", 0.0533, 0.0462, 0.5088], ["O", 0.0942, 0.6509, 0.7313], ["O", 0.4909, 0.4389, 0.5469], ["O", 0.8182, 0.6731, 0.7235], ["O", 0.4516, 0.2843, 0.3707], ["Ta", 0.1046, 0.4818, 0.8323], ["O", 0.5936, 0.6063, 0.231], ["O", 0.1963, 0.2842, 0.1955], ["O", 0.6641, 0.7932, 0.9265], ["O", 0.3923, 0.9422, 0.0498], ["O", 0.6267, 0.6575, 0.5722], ["O", 0.1131, 0.7082, 0.3941], ["O", 0.5252, 0.2576, 0.8543], ["Zr", 0.5187, 0.6295, 0.4274], ["O", 0.7379, 0.3773, 0.5894], ["O", 0.285, 0.059, 0.5186], ["Zr", 0.1632, 0.2112, 0.5625], ["O", 0.9719, 0.1491, 0.9754], ["O", 0.9822, 0.8174, 0.5682], ["O", 0.2263, 0.8347, 0.617], ["O", 0.6363, 0.0598, 0.9743], ["O", 0.5402, 0.9947, 0.5252], ["Zr", 0.1442, 0.1892, 0.0474], ["O", 0.1263, 0.0034, 0.1057], ["O", 0.5184, 0.8059, 0.383], ["O", 0.0479, 0.1421, 0.7021], ["O", 0.5726, 0.2137, 0.6157], ["Zr", 0.4668, 0.1038, 0.9374], ["O", 0.8767, 0.9352, 0.7418], ["O", 0.136, 0.7456, 0.1291], ["O", 0.6815, 0.3215, 0.1618], ["Ta", 0.97, 0.7869, 0.758], ["O", 0.5478, 0.568, 0.9761], ["O", 0.0527, 0.2677, 0.4293], ["Ta", 0.0159, 0.3519, 0.2894], ["O", 0.4384, 0.185, 0.1008], ["O", 0.8783, 0.5968, 0.5041], ["Zr", 0.7206, 0.6289, 0.9018], ["O", 0.4313, 0.0227, 0.7649], ["O", 0.1188, 0.3262, 0.9185], ["O", 0.8951, 0.8593, 0.0941], ["O", 0.6226, 0.8719, 0.1886], ["O", 0.6636, 0.2066, 0.3667], ["O", 0.2757, 0.5296, 0.7901], ["Zr", 0.6755, 0.2981, 0.7675], ["O", 0.258, 0.0935, 0.933], ["O", 0.3387, 0.2427, 0.6502], ["O", 0.5168, 0.0548, 0.28], ["O", 0.0712, 0.5668, 0.975], ["Zr", 0.9655, 0.9935, 0.1976], ["O", 0.0888, 0.8681, 0.8491], ["Zr", 0.7172, 0.9163, 0.0455], ["Zr", 0.8305, 0.2315, 0.0859], ["O", 0.0049, 0.8959, 0.3384], ["O", 0.3881, 0.7237, 0.1569], ["Ta", 0.9055, 0.0477, 0.6134], ["O", 0.7941, 0.0285, 0.494], ["O", 0.3553, 0.5824, 0.3542], ["Ta", 0.5378, 0.23, 0.2289], ["O", 0.2755, 0.851, 0.3169], ["Ta", 0.6105, 0.3261, 0.4794], ["Ta", 0.9247, 0.737, 0.4099], ["O", 0.8248, 0.1811, 0.6985], ["O", 0.2545, 0.3739, 0.472], ["Zr", 0.301, 0.3996, 0.2929], ["O", 0.7921, 0.0622, 0.1687], ["O", 0.7771, 0.8132, 0.3935], ["O", 0.9147, 0.3909, 0.1344], ["O", 0.4623, 0.4002, 0.1838], ["O", 0.3196, 0.7845, 0.8581], ["O", 0.2876, 0.5318, 0.1448], ["Zr", 0.7678, 0.495, 0.2315], ["O", 0.144, 0.3695, 0.6797], ["O", 0.7932, 0.5816, 0.0609], ["O", 0.9444, 0.436, 0.7895], ["Zr", 0.9595, 0.2512, 0.8193], ["Zr", 0.1586, 0.897, 0.4652], ["Ta", 0.4685, 0.5681, 0.1228], ["O", 0.6792, 0.4883, 0.7763], ["O", 0.6561, 0.4821, 0.3949], ["O", 0.7887, 0.2783, 0.9113], ["O", 0.8695, 0.4039, 0.354], ["O", 0.3691, 0.632, 0.5997]]}, "run_times": ["r²SCAN and HSE06 on the channel's crystal in our DFT code (8 atoms): 8 s on 16 vCPUs (Intel Xeon).", "melt, quench and vibrations of the glass with PET-MAD, 6 runs (96 atoms): 2,016 to 2,925 s each on 4 vCPUs (AMD EPYC).", "r²SCAN relaxation of the glass in our DFT code, 6 runs (96 atoms): 234 to 653 s each on 16 vCPUs (AMD EPYC, Intel Xeon).", "levels of the glass in our DFT code, once with HSE06 and twice with dielectric-dependent PBE0, 6 runs (96 atoms): 194 to 673 s each on 16 vCPUs (AMD EPYC, Intel Xeon).", "melt and quench of the insulator on the channel with PET-MAD, 10 runs (276 atoms): 805 to 3,908 s each on 16 vCPUs (AMD EPYC, Intel Xeon).", "r²SCAN relaxation of the stack in our DFT code, 10 runs (372 atoms): 192 to 626 s each on 16 vCPUs (AMD EPYC, Intel Xeon)."]}